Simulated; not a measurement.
{"formula": "C4H4CoN2O10V4", "space_group": "P2_1/m", "property": "orbital make-up of the electronic states", "method": {"name": "r²SCAN+rVV10, with Löwdin's projections of the states", "program": "our DFT code", "known_error": "In our tests on 61 crystals, our DFT code and VASP agreed within 0.05 eV on a centre and 1 point on a share nine times in ten, but another choice of orbitals often changes a share by 10 to 60% of itself, and typically moves a centre by 0.1 eV, or by 0.3 for an early metal's d and 0.7 for a metal's p."}, "notes": ["Our DFT code projects the states on free atoms' orbitals, made orthogonal by Löwdin's method, and our own script averages over energy, so counts and shares are approximate.", "The remaining notes are on the crystal's structure and ground state.", "Without a U, the gap in r²SCAN+rVV10 of a compound with moments on an open d shell can be several times too narrow.", "r²SCAN+rVV10 can choose the wrong magnetic order, or give one to a crystal that really has none."], "structure": {"cell": {"a": 6.884, "b": 11.467, "c": 7.826, "beta": 115.97}, "sites": [["Co", "2e", 0.1863, 0.25, 0.4989], ["V", "4f", 0.0754, 0.6048, 0.9233], ["V", "4f", 0.348, 0.1047, 0.9216], ["C", "4f", 0.2152, 0.65, 0.5037], ["C", "4f", 0.4207, 0.6508, 0.5137], ["O", "2e", 0.3718, 0.25, 0.0102], ["O", "2e", 0.86, 0.25, 0.9867], ["O", "4f", 0.0859, 0.1229, 0.3021], ["O", "4f", 0.094, 0.0691, 0.9478], ["O", "4f", 0.286, 0.1233, 0.696], ["O", "4f", 0.3547, 0.5695, 0.9463], ["N", "2e", 0.4783, 0.25, 0.4836], ["N", "2e", 0.8871, 0.25, 0.5027], ["H", "4f", 0.1326, 0.5692, 0.5008], ["H", "4f", 0.49, 0.0724, 0.4787]], "relaxed_in": "r²SCAN+rVV10", "starting_structure": "a measured one from the Crystallography Open Database"}, "values": {"filled_shells": null, "shares_of_the_band_edges_percent": null}, "ground_state": {"method": "r²SCAN+rVV10", "program": "our DFT code", "energy_above_hull_meV_per_atom": 126, "magnetic_order": "ferromagnetic", "kind_of_order_is_decided_in_this_method": false}, "notes_on_the_results": {"notes": ["A run for this analysis departs from the ground state's: the gap between the same k-points is 0.04 eV in place of 0.43. So one of the two isn't converged, or they are in different states. For that reason its figures, which follow, don't count as the crystal's values. Filled states per atom, of the shells that this analysis covers, with their centre, and in brackets their mean energies around the 10% and the 90% mark: Co 3d, 7.3 electrons at −2.19 eV (−5.80 to −0.15); V 3d, 3.0 electrons at −4.77 eV (−6.62 to −0.46); C 2p, 2.4 electrons at −6.46 eV (−9.69 to −2.88); O 2p, 4.8 electrons at −4.63 eV (−6.51 to −2.87); N 2p, 3.2 electrons at −5.86 eV (−9.52 to −2.99); H 1s, 0.6 electrons at −7.39 eV (−9.83 to −4.78). Energies are from the valence-band top, and states are counted down to −12 eV. A shell may have gaps between its marks, and a little weight in a distant band can pull either one far out.", "A run for this analysis departs from the ground state's: the gap between the same k-points is 0.04 eV in place of 0.43. So one of the two isn't converged, or they are in different states. For that reason its figures, which follow, don't count as the crystal's values. States within 0.3 eV of the valence-band top: 53% V 3d, 35% Co 3d, 8% O 2p, 2% C 2p and 1% N 2p. The highest filled state itself is 83% Co 3d, 8% V 3d, 4% C 2p, 2% N 2p and 2% O 2p. States within 0.3 eV of the conduction-band bottom: 65% Co 3d, 25% V 3d, 6% O 2p, 2% C 2p and 1% N 2p. The lowest empty state itself is 83% Co 3d, 10% V 3d and 5% O 2p. The analysis covers only Co 3d, V 3d, C 2p, O 2p, N 2p and H 1s, so any other shell, such as the s of Co and V, counts among the other orbitals, however large its part. The other spin's edge lies 0.81 eV below the top and 0.33 eV above the bottom. The top and the bottom have opposite spins.", "The remaining notes are on the crystal's structure and ground state.", "The crystal's relaxation began in space group Cmcm with 50 atoms in the primitive cell, and didn't keep that symmetry."]}, "run_times": {"this_property": ["Our DFT code, r²SCAN+rVV10 single point with density of states (100 atoms, 36 k-points, 175-point k-mesh for the density of states, spin-polarised): 25 min on 16 vCPUs (Intel Xeon).", "Our DFT code, r²SCAN+rVV10 single point with density of states (100 atoms, 96 k-points, 175-point k-mesh for the density of states, spin-polarised): 26 min on 32 vCPUs (Intel Xeon).", "Together these used 20 vCPU-hours."]}}